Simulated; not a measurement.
{"title": "Diffusion of Cu through ZrN, by Zr vacancies", "series": ["Cu in conducting nitrides, on a metal's site", "Guests in ZrN, on the Zr site"], "method": "Plane-wave PAW DFT in our DFT code, in a neutral periodic cell of the ideal crystal, of fixed size, at 0 K, with no zero-point energy or spin–orbit coupling. The learned potential PET-OMat-S 1.0 proposed starting structures, and gives none of the values. r²SCAN relaxed them with quicker settings: a 2×2×2 k-mesh, a smearing of 0.2 eV, coarser grids, larger cores for a host's late metals, and plane waves that fade out around 390 eV. r²SCAN's energies are single points at those structures, on a 6×6×6 mesh (interpolated from a coarser one) with that cutoff at 510 eV and a search for lower electronic and magnetic states, and are extrapolated from a smearing of 0.1 eV to none. PBEsol, RPBE and optB86b-vdW gave single points on the coarse mesh, with spin only where r²SCAN has moments and with those structures stretched to each one's own lattice, and take r²SCAN's correction for the mesh. HSE06 did likewise at r²SCAN's lattice, for r²SCAN's lowest form and highest saddle alone, though a hybrid on so coarse a mesh is unreliable in a conductor. As a second code, VASP repeated r²SCAN's single points on the coarse mesh, at 600 eV and with its own PAW datasets, and takes the same correction. It's left out where its run seems to have lost the guest's moment, or didn't converge.", "search": "The potential found 5 forms and tried 33 paths between them. r²SCAN then made 6 relaxations, screened the saddles that could matter by single points, and made 1 climbing-image elastic band, from bent starts. No saddle's vibrations were calculated. The search allows one vacancy, within 5.9 Å of the guest, and at most one host atom on a wrong site, so it leaves out clusters of vacancies. This is diffusion through the perfect lattice, while in a real film grain boundaries are often much faster.", "definitions": "The migration barrier is the highest saddle of the lowest path found on which the guest can travel without end, over the defect's lowest form. The pair has to travel as a whole, so the vacancy must also get round the guest, or leave it and come back. A binding energy is positive where the two attract. The activation energies are the highest saddle over the lone guest on its site, with and without the cost of making the vacancy, and hold at low temperature while few guests are paired. But where a vacancy costs less than the binding energy, most guests on these sites are paired in equilibrium, so the one with equilibrium vacancies counts from the pair, and equals the migration barrier. Clusters aren't allowed for. A guest that prefers another sort of site has to pay that difference too. A removed host atom goes to a reservoir at either of two limits. Each is where the host meets that pure element (hexagonal close-packed Zr; N₂ gas) or, if that comes first, where the other element's vacancies cost nothing. Each method has its own limits, which are named as in r²SCAN. These are outer bounds, which ignore antisites, the host's other compounds and any that the guest would form. A relaxation volume is by how much the defect would swell a free crystal, and directions are on the conventional cell's three axes.", "known_errors": "Against measurements, the main method's activation energies with equilibrium vacancies, taken at a pure element's chemical potential or midway between the two and not at these records' narrower limits, were 51% off on average (2.25 eV, and at worst 101% too high, for Mo in MoSi₂) for 10 cases in TiC, ZrC, NbC, NiAl, MoSi₂, TiSi₂, CoSi₂ and TiN, and 9 were too high. That misses our mark for the values. The other functionals erred alike. The cell's size and the search's limits explain a part. The rest, which wasn't tested, is probably that real samples are off stoichiometry, and diffuse by clusters of defects or along boundaries. So diffusion in a real film may be many decades faster. The barrier wasn't checked apart from the other terms. In tests, a final mesh 1.6 times as dense moved 9 barriers by 0.01 eV on average (0.4% of their size, and 0.03 eV at most), and 21 vacancies' formation energies by 0.03 eV on average (1.4% of their size, and 0.13 eV at most). Cells of twice the size moved 14 barriers by 0.09 eV on average (3.0% of their size, and 0.39 eV at most), and 12 vacancies' formation energies by 0.07 eV on average (2.3% of their size, and 0.29 eV at most). VASP in our DFT code's place moved 7 barriers by 0.01 eV on average (0.3% of their size, and 0.02 eV at most), and 4 vacancies' formation energies by 0.01 eV on average (0.3% of their size, and 0.02 eV at most). The search can miss a lower path or form. Of 53 routes that a test searched again, twice as hard and with other potentials, 4 ended with a saddle or a resting form over 0.1 eV lower, and 2 with one that much higher, by up to 23% of the barrier. Binding energies are less sure in proportion. The denser mesh moved 7 of them by 0.03 eV on average (9% of their size, and 0.06 eV at most), and the larger cells moved 10 by 0.04 eV (10%, and 0.14 eV at most).", "host": {"name": "ZrN", "structure": "rock salt", "space_group": "Fm-3m (225)", "r²SCAN lattice constants, Å": [4.586, 4.586, 4.586], "r²SCAN bulk modulus, GPa": 262, "supercell": "128 sites, at least 12.97 Å from their images", "formation energy, eV per atom": {"r²SCAN": -1.94, "PBEsol": -1.94, "RPBE": -1.54, "optB86b-vdW": -1.95, "r²SCAN in VASP": -1.95}, "r²SCAN mean Bader charges, e": {"Zr": 1.98, "N": -1.98}, "r²SCAN chemical potentials, in eV from the pure elements'": {"Zr-rich (where N vacancies cost nothing)": {"Zr": -0.4, "N": -3.48}, "N-rich (where Zr vacancies cost nothing)": {"Zr": -2.62, "N": -1.26}}}, "values": {"migration barrier, eV": {"r²SCAN": 3.09, "PBEsol": 3.11, "RPBE": 2.9, "optB86b-vdW": 3.07, "HSE06": 3.11, "r²SCAN in VASP": 3.08}, "vacancy's formation energy, eV": {"against pure Zr": {"r²SCAN": 2.62, "PBEsol": 3.44, "RPBE": 2.42, "optB86b-vdW": 3.21, "r²SCAN in VASP": 2.63}, "Zr-rich (where N vacancies cost nothing)": {"r²SCAN": 2.22, "PBEsol": 2.97, "RPBE": 1.97, "optB86b-vdW": 2.82, "r²SCAN in VASP": 2.22}, "N-rich (where Zr vacancies cost nothing)": {"r²SCAN": 0.0, "PBEsol": 0.0, "RPBE": 0.0, "optB86b-vdW": 0.0, "r²SCAN in VASP": 0.0}}, "activation energy with equilibrium vacancies, eV": {"Zr-rich (where N vacancies cost nothing)": {"r²SCAN": 5.09, "PBEsol": 5.9, "RPBE": 4.62, "optB86b-vdW": 5.71, "r²SCAN in VASP": 5.09}, "N-rich (where Zr vacancies cost nothing)": {"r²SCAN": 3.09, "PBEsol": 3.11, "RPBE": 2.9, "optB86b-vdW": 3.07, "r²SCAN in VASP": 3.08}}, "binding energy of the lowest pair, eV": {"r²SCAN": 0.21, "PBEsol": 0.19, "RPBE": 0.25, "optB86b-vdW": 0.18, "r²SCAN in VASP": 0.21}, "activation energy at a fixed concentration of vacancies, eV": {"r²SCAN": 2.88, "PBEsol": 2.93, "RPBE": 2.65, "optB86b-vdW": 2.89, "r²SCAN in VASP": 2.88}, "r²SCAN binding energy of a pair 5.62 Å apart, partly with the quicker settings, eV": -0.05, "the path's highest hop that moves the guest": {"in which": "an atom of Zr moves 3.15 Å and the guest moves 1.63 Å", "its top over the lowest pair, eV": {"r²SCAN": 3.09, "PBEsol": 3.11, "RPBE": 2.9, "optB86b-vdW": 3.07, "HSE06": 3.11, "r²SCAN in VASP": 3.08}}, "directions": "That barrier is for travel in all three dimensions.", "agreement": "r²SCAN, PBEsol, RPBE and optB86b-vdW put the migration barrier from 2.90 to 3.11 eV, a spread of 7% of r²SCAN's value."}, "rates": {"about": "Each is log₁₀ of a rate in s⁻¹, as ν exp(−E/kT) with that functional's energy. ν is 3.8 THz, the frequency in a sine-shaped well of the limiting hop's r²SCAN height, length and mass. That leaves out the entropy and the number of equivalent hops, which can add two or more decades, and an error of 0.1 eV is 0.75 decades at 400 °C.", "one pair's passages over the highest saddle": {"100 °C": {"r²SCAN": -29.1, "PBEsol": -29.5, "RPBE": -26.6, "optB86b-vdW": -28.9}, "400 °C": {"r²SCAN": -10.5, "PBEsol": -10.7, "RPBE": -9.1, "optB86b-vdW": -10.4}, "800 °C": {"r²SCAN": -1.9, "PBEsol": -2.1, "RPBE": -1.1, "optB86b-vdW": -1.9}}}, "the lowest form, in r²SCAN": {"form": "The guest lies off the sites, 1.62 Å from the nearest. Empty sites: Zr (1.6 Å from the guest), Zr (1.6 Å from the guest).", "guest's nearest atoms' distances, Å": {"N": [1.82, 1.83]}, "guest's Bader charge, e": 0.48, "guest's Bader volume, Å³": 13.2, "guest's moment, μB": 0.0, "relaxation volume, Å³": -1.1, "atoms around the guest (x y z from it, Å)": "N 0.00 -1.29 1.29; N 0.00 1.29 -1.29; Zr -2.26 1.11 -1.12; Zr -2.26 -1.12 1.11; Zr 2.26 -1.12 1.11; Zr 2.26 1.11 -1.12; N 2.39 1.15 1.15; N -2.39 1.15 1.15; N -2.39 -1.16 -1.16; N 2.39 -1.16 -1.16"}, "the highest saddle, in r²SCAN": {"on a hop in which": "an atom of Zr moves 3.15 Å and the guest moves 1.63 Å", "guest's nearest atoms' distances, Å": {"N": [2.0, 2.02, 2.16, 2.54]}, "guest's Bader charge, e": 0.51, "guest's Bader volume, Å³": 10.9, "guest's moment, μB": 0.0, "relaxation volume, Å³": 1.1, "atoms around the guest (x y z from it, Å)": "N -0.44 -0.15 -1.95; N 1.96 -0.15 0.46; N -0.57 2.02 0.51; N -0.41 -2.46 0.46; Zr 1.92 -0.14 -1.89; Zr -1.72 0.59 2.10; N -2.78 -0.10 0.40; Zr 1.80 2.13 0.51; Zr -0.43 2.14 -1.85; N -0.20 -0.35 2.97; Zr -0.41 -2.41 -1.82; Zr 1.85 -2.41 0.45; Zr -2.71 -0.14 -1.86; Zr 1.90 -0.11 2.74; N 1.87 2.14 -1.83"}, "path": {"about": "Energies here are r²SCAN's with the quicker settings, over form A, which is the lowest with the final ones. These hops can be repeated without end, and each round advances the guest by 1.62 Å along [1 1 0] on average.", "forms": {"A": {"energy, eV": 0.0, "form": "The guest lies off the sites, 1.62 Å from the nearest. Empty sites: Zr (1.6 Å from the guest), Zr (1.6 Å from the guest)."}}, "hops": [{"from": "A", "to": "A", "in which": "an atom of Zr moves 3.15 Å and the guest moves 1.63 Å", "top, eV": 3.12}]}, "run_times": ["r²SCAN relaxation of the perfect supercell, in our DFT code (128 atoms): 57 s on 16 vCPUs (AMD EPYC).", "r²SCAN single points at the full cutoff, on the fine mesh with a search for lower electronic states, and on the coarse mesh, in our DFT code, 4 runs (127 to 128 atoms): 792 to 2,798 s each on 16 vCPUs (AMD EPYC, Intel Xeon).", "single points in PBEsol, RPBE, optB86b-vdW, in our DFT code, 4 runs (127 to 128 atoms): 121 to 324 s each on 8 vCPUs (AMD EPYC).", "relaxations of a reference crystal or molecule in each functional, in our DFT code, 8 runs (1 to 2 atoms): 6 to 15 s each on 8 vCPUs (AMD EPYC).", "a search for forms and paths with the learned potential PET-OMat-S 1.0, which only proposes structures (127 atoms): 754 s on 8 vCPUs (AMD EPYC).", "a stretch of the search for the lowest path, which is many r²SCAN relaxations and elastic bands, in our DFT code (127 atoms): 698 s on 16 vCPUs (AMD EPYC).", "single points in HSE06, in our DFT code (127 atoms): 57 s on one H200.", "a search for single sites' forms with the learned potential PET-OMat-S 1.0, which only proposes structures, 2 runs (127 to 128 atoms): 91 to 369 s each on 4 vCPUs (AMD EPYC, Intel Xeon).", "r²SCAN relaxations of one site, in our DFT code, 2 runs (127 to 128 atoms): 60 to 88 s each on 8 vCPUs (AMD EPYC).", "r²SCAN single points at the full cutoff, on the fine mesh with a search for lower electronic states, and on the coarse mesh, in our DFT code (128 atoms): 697 s on 32 vCPUs (AMD EPYC 9755)."]}